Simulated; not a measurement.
{"formula": "Rb2Cd5As4", "space_group": "Cmcm", "property": "relaxed structure and formation energy", "method": {"name": "r²SCAN+rVV10", "program": "dft"}, "notes": ["A learned potential took the relaxation's first steps, and DFT finished it. No distortion of lower symmetry was looked for, except any that an order of spins or orbitals brings, so the crystal may be unstable against one.", "The hull is built from a list of measured and predicted phases of these elements, in the same method. Most of those were relaxed by a learned potential and then loosely by DFT, which in a few left the potential's cell as it was.", "A label such as Cd1 counts that element's sites, in the structure's order.", "The formation energy is relative to bcc Rb, hcp Cd and grey As.", "Our list of phases has no other structure of this formula, so none was compared."], "caution": "Some of these results are doubtful; see the notes after them.", "values": {"formation_energy_eV_per_atom": -0.402, "energy_above_hull_meV_per_atom": 0, "cohesive_energy_eV_per_atom": 2.27, "band_gap_eV": 0.19, "gap_is_direct": true, "least_direct_gap_eV": 0.19, "density_g_per_cm3": 5.84, "volume_Å3_per_atom": 26.71, "magnetic_order": "none", "dimensions_of_bonding": 3, "is_polar": false, "nearest_neighbours_Å": {"Cd–As": 2.62, "Rb–As": 3.55}, "neighbours": {"Rb": "6 As (2 at 3.55, 2 at 3.70 and 2 at 4.02 Å), 8 Cd at 3.71 to 4.06 Å and 2 Rb at 3.92 Å [2 more As at 4.19 Å]", "Cd1": "4 As (2 at 2.74 and 2 at 2.76 Å) and 4 Cd (2 at 3.24 and 2 at 3.37 Å)", "Cd2": "4 As (1 at 2.62, 2 at 2.76 and 1 at 2.86 Å) and 3 Cd (1 at 3.24 and 2 at 3.28 Å) [CdAs₄ tetrahedron, angles 90 to 125°]", "Cd3": "4 As (1 at 2.63, 2 at 2.74 and 1 at 2.81 Å) and 3 Cd (2 at 3.28 and 1 at 3.37 Å) [CdAs₄, with angles of 87, 109 and 120°]", "As1": "5 Cd at 2.62 to 2.86 Å and 2 Rb at 3.55 Å", "As2": "5 Cd at 2.63 to 2.81 Å and 4 Rb (2 at 3.70 and 2 at 4.02 Å)"}, "lowest_mixture_of_other_formulas": [{"formula": "RbCd4As3", "space_group": "R-3m", "share_of_atoms": 0.727, "formation_energy_eV_per_atom": -0.333, "structure_is_from": "the Materials Project"}, {"formula": "RbCdAs", "space_group": "P4/nmm", "share_of_atoms": 0.273, "formation_energy_eV_per_atom": -0.542, "structure_is_by_analogy": true}], "energy_above_that_mixture_meV_per_atom": -12}, "measured": ["Measured at 200 K: a = 12.432 Å, b = 7.587 Å and c = 12.507 Å (He et al., Acta Crystallographica C, 2013; COD 2018984). The relaxed volume is 0.4% smaller. In the measured cell, the relaxed fractional coordinates put every atom within 0.01 Å of its measured place.", "Measured: volume 26.81 Å³/atom (200 K, diffraction)."], "structure": {"cell": {"a": 12.423, "b": 7.576, "c": 12.486}, "sites": [["Rb", "8e", 0.2093, 0, 0], ["Cd", "4c", 0, 0.0064, 0.25], ["Cd", "8f", 0, 0.3495, 0.6059], ["Cd", "8g", 0.1469, 0.3809, 0.25], ["As", "8f", 0, 0.2736, 0.0992], ["As", "8g", 0.1568, 0.7519, 0.25]], "relaxed_in": "r²SCAN+rVV10", "before_relaxation": {"source": "a measured one from the Crystallography Open Database", "space_group": "Cmcm", "cell": {"a": 12.432, "b": 7.587, "c": 12.507}, "sites": [["Rb", "8e", 0.2095, 0, 0], ["Cd", "4c", 0, 0.0073, 0.25], ["Cd", "8f", 0, 0.3496, 0.606], ["Cd", "8g", 0.1465, 0.3807, 0.25], ["As", "8f", 0, 0.2744, 0.099], ["As", "8g", 0.1567, 0.7532, 0.25]]}}, "notes_on_the_results": {"notes": ["With a gap as narrow as this crystal's, r²SCAN+rVV10 can put the wrong valley lowest, as it does in Ge.", "Through their 4 As, Cd1 and Cd3 each share edges with 4 Cd, and corners with 8 Cd (Cd–As–Cd 113 to 146°). Through its 4 As, Cd2 shares edges with 5 Cd, and corners with 6 Cd (Cd–As–Cd 127 to 146°). That count leaves out Rb.", "The relaxed crystal is itself among the listed phases, one from the Materials Project, and the Materials Project or the COD lists a sample in its space group.", "No moments survive from a start with parallel spins.", "The band gap is direct, at Γ.", "In r²SCAN+rVV10, a gap as narrow as this crystal's is often half the real one, or less."], "on_the_method": {"known_error": "On compounds with a large volume per atom in our tests, it missed measured formation enthalpies by 0.06 eV per atom and volumes by 1.7% on average. Its competing phases and elements may have used any of our builds. Put on one zero, their energies agreed within 0.13 meV per atom in nine of ten, but about one magnetic run in fifty ended in another state."}}, "run_times": {"relaxation_and_ground_state": ["r²SCAN+rVV10 single point, 2 runs (22 atoms): 10 s (24 k-points, light settings) and 25 s (18 k-points, spin-polarised) on 4 vCPUs (AMD EPYC).", "r²SCAN+rVV10 single point, 3 runs (22 atoms): from 7 s (24 k-points, spin-polarised, light settings) to 22 s (128 k-points) on 16 vCPUs, summing to 40 s.", "r²SCAN+rVV10 relaxation (22 atoms, 32 k-points, 6 steps): 29 s on 16 vCPUs (Intel Xeon).", "r²SCAN+rVV10 single point with band energies, 3 runs (22 atoms, 48 k-points): from 8 s (bands at 10 k-points) to 18 s (bands at 56 k-points) on 16 vCPUs, summing to 42 s.", "Together these used 32 vCPU-minutes."]}}